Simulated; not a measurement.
{"formula": "RhPt3Sb4", "space_group": "P2/m", "property": "optical response and colour of a metal", "method": {"name": "r²SCAN", "program": "dft", "known_error": "In our tests on 21 metals, its reflectance near 633 nm missed the measured one by 4 percentage points in the median, but by 19 to 28 in copper, TiN and AuAl₂, and in an earlier test by 38 in VN."}, "notes": ["The spectrum is that of independent particles, without local fields or spin–orbit coupling. The free electrons' damping isn't calculated, but taken as 0.1 eV. The transitions between bands are smeared by 0.1 eV, and their lifetimes, which would smooth peaks and dips, are left out.", "A reflectance is a flat surface's at normal incidence, and the colour is that of its mirror reflection in daylight. They and ε are means over polarisations. The film is free-standing and has that mean ε, and the sunlight is AM1.5G. The sphere is far smaller than the wavelength, and a value for a range is a mean over photon energy.", "The lowest plasmon is taken as the first energy at which ε₁ rises through zero with an ε₂ under 2, or under 5 if that zero is sharp. The strongest peak of energy loss can lie far higher. Over 8 eV ε₁ often grazes zero, so the plasmon can be many eV wide, and another zero could have counted. Its energy hasn't been tested against measurement."], "structure": {"cell": {"a": 5.532, "b": 4.125, "c": 7.151, "beta": 90.15}, "sites": [["Rh", "1a", 0, 0, 0], ["Pt", "1d", 0.5, 0, 0], ["Pt", "1f", 0, 0.5, 0.5], ["Pt", "1h", 0.5, 0.5, 0.5], ["Sb", "2m", 0.2472, 0, 0.3286], ["Sb", "2n", 0.243, 0.5, 0.838]], "relaxed_in": "r²SCAN", "starting_structure": "a guess, made by putting other elements into another crystal's structure, and relaxing or resizing it with learned potentials"}, "values": {"unscreened_plasma_energy_of_free_electrons_eV": 5.79, "least_unscreened_plasma_energy_over_polarisations_eV": 5.47, "polarisation_of_plasmon_and_onset": "none, as they are those of the mean ε", "lowest_plasmon_eV": 17.48, "interband_onset_eV": null, "reflectance_percent": {"450 nm": 54, "550 nm": 62, "633 nm": 67, "650 nm": 68}, "permittivity_at_633_nm": {"ε1": -12, "ε2": 17}, "interband_ε2": {"0.5 eV": 72, "0.75 eV": 46, "1 eV": 33, "1.25 eV": 31, "1.5 eV": 27, "2 eV": 16, "3 eV": 7.9, "5 eV": 8.9}, "plasmonic_quality_−ε1/ε2_at_633_nm": 0.7, "colour_CIELAB": {"L*": 83, "a*": 0, "b*": 7, "C*": 7}, "sunlight_absorbed_by_an_opaque_piece_percent": 32, "daylight_through_a_10_nm_film_percent": 28, "width_of_hyperbolic_range_eV": 0.0, "absorption_of_a_small_sphere_in_water_um2_per_um3": {"400 to 700 nm": 22, "700 to 1350 nm": 4.1}, "mean_interband_ε2_from_800_to_2500_nm": 39}, "ground_state": {"method": "r²SCAN", "program": "dft", "energy_above_hull_meV_per_atom": 10, "magnetic_order": "none"}, "notes_on_the_results": {"notes": ["The DFT code found the electrons' ground state again for the spectrum, with its own PAW datasets, at the structure that an earlier build had relaxed. The spectrum's ε₁ includes, at each photon energy, the part from the empty bands above those that are summed, and from the atoms' cores where their datasets allow that.", "The free electrons' plasma energy is 5.79 eV (6.0 along b, 5.9 at 15° from a and 5.5 at 15° from c). The mean ε₁ first rises through zero at 3.21 eV, but with an ε₂ of 8.3 that is too damped to count as a plasmon. The lowest zero that is sharp, or has little loss, is the plasmon at 17.48 eV.", "Up to 8 eV, the mean ε₂ of the transitions between bands has a local peak of 9.9 at 4.0 eV. It is already over 1 at 0.3 eV, the lowest energy that is looked at, so no onset is given. A clear window, in which it stays under 1 just above the plasmon, is looked for only where the plasmon lies under 5 eV.", "At 633 nm, by axis, ε is −14 + 18i along b, −14 + 18i along c and −6.4 + 15i along a. Depending on the polarisation, the reflectance runs from 59 to 70%, a contrast of 11 points.", "Between 0.5 and 5 eV, a small sphere of it in water absorbs with its most prominent peak at 3.04 eV, where its cross-section for each volume is 40 μm² per μm³ and ε is −1.1 + 5.7i for the polarisation that absorbs most. By 5 eV that cross-section has risen further, to 56. The sphere's plasmon needs ε₁ near −3.5 and a small ε₂.", "From 3.14 eV to 5.43 eV, ε₁ is negative for one polarisation and positive for another. But to count as hyperbolic it has to be larger in size than ε₂ in both, and no such range is 0.05 eV wide. Within that stretch it comes nearest at 4.08 eV, where ε is −1.9 + 9.7i along c and 4.5 + 10i along a."]}, "run_times": {"this_property": ["r²SCAN single point with independent-particle optics (8 atoms, 336 k-points, 70 empty bands, k·p interpolation between 84 of the k-points): 47 s on 16 vCPUs (Intel Xeon)."]}}